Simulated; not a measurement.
{"formula": "Ba2Mg(BO3)2", "space_group": "R-3m", "property": "point defect", "of": {"defect": "Dy on Ba's site"}, "method": {"name": "HSE06 supercell at one k-point, with the atoms held where r²SCAN left them after a search in PBEsol, and corrected for its size, with the 4f electrons of Dy held in the core, as many as Dy³⁺ has", "program": "VASP 6.6.1, with our DFT code for the band gap and the permittivities, and pydefect 0.10.1 for the correction", "known_error": "This sort of defect wasn't checked systematically, but donors' levels deeper than 0.1 eV were 0.3 eV from measured ones on average, and anion vacancies' 0.5 eV; any level at which the 4f shell of Dy gains or loses an electron is missing, and so is any charge that needs one."}, "notes": ["Charges from +1 to −3 were calculated, in a supercell of 66 atoms whose images lie 9.9 Å apart. There, at one mean-value k-point, away from Γ, VASP relaxed 21 defect structures with PBEsol, and then, with r²SCAN, the best at each charge that the defect held. A relaxation stops, often at its first step in the second functional, once it is predicted to gain under 4 meV more in the first or 8 meV in the second, and that gain is counted. One that runs out of steps may have up to 50 meV left. The size correction (after Kumagai and Oba) uses a static permittivity of 10.7 to 12.5 by axis.", "The 4f electrons of Dy are held in the core, so any band edge, level or trapping that they would bring is left out.", "Only the nearest neighbours are listed, so longer bonds may be left out.", "The remaining notes are on the crystal's structure and ground state.", "The gap in r²SCAN is typically 20 to 30% too narrow, by our tests."], "caution": "Some of these results are doubtful; see the notes after them.", "structure": {"cell": {"a": 5.352, "c": 16.563}, "sites": [["Ba", "6c", 0, 0, 0.2238], ["Mg", "3a", 0, 0, 0], ["B", "6c", 0, 0, 0.4101], ["O", "18h", 0.1495, 0.8505, 0.5908]], "relaxed_in": "r²SCAN", "starting_structure": "a measured one from the Crystallography Open Database"}, "values": {"host_band_gap_eV": 6.61, "stable_charges": [1, 0, -1, -2], "transition_levels": [{"charges": "+1/0", "above_valence_band_eV": 4.53, "below_conduction_band_eV": 2.08}, {"charges": "0/-1", "above_valence_band_eV": 5.4, "below_conduction_band_eV": 1.21}, {"charges": "-1/-2", "above_valence_band_eV": 6.3, "below_conduction_band_eV": 0.31}]}, "ground_state": {"method": "r²SCAN", "program": "our DFT code", "energy_above_hull_meV_per_atom": 0, "magnetic_order": "none"}, "notes_on_the_results": {"notes": ["VASP then ran HSE06 on five of the defect's structures and on the perfect cell, with the atoms held. Those are the states that were stable in r²SCAN or might become so, and the hybrid hasn't tested any other charge. The valence-band top is the perfect cell's highest level, moved by r²SCAN's step from its k-point to the true top, and the gap of 6.6 eV is HSE06's by our DFT code.", "As the Fermi level rises through the gap, the defect's charge goes from +1 to 0, then −1, then −2. (+1/0) lies 4.53 eV above the valence-band top and 2.08 eV below the conduction-band bottom. (0/−1) lies 5.40 eV above the valence-band top and 1.21 eV below the conduction-band bottom. (−1/−2) lies 6.30 eV above the valence-band top and 0.31 eV below the conduction-band bottom.", "Counting from the valence-band top, the study from r²SCAN's energies, in the same gap, has (+1/0) at 4.59 eV; (0/−1) at 5.37 eV; (−1/−2) at 6.31 eV.", "At a charge of +1, it has 9 O at 2.50 to 2.68 Å and 3 B at 2.97 to 3.09 Å, where Ba had 9 O at 2.74 to 2.98 Å and 4 B at 3.08 to 3.14 Å (of which 1 B is now 3.31 Å away). At a charge of 0, with one unpaired electron and 75% of the atoms' spin on one Dy, it has 9 O at 2.49 to 2.91 Å and 4 B at 2.51 to 3.00 Å, where Ba had 9 O at 2.74 to 2.98 Å and 4 B at 3.08 to 3.14 Å (of which 3 O are now 3.96 Å away), and lies 0.7 Å off the site. At a charge of −1, it has 4 B at 2.39 to 3.00 Å, 6 O at 2.50 to 2.56 Å and 3 Mg at 3.38 Å, where Ba had 9 O at 2.74 to 2.98 Å and 4 B at 3.08 to 3.14 Å (of which 3 O are now 3.81 to 3.84 Å away), and lies 0.5 Å off the site. At a charge of −2, with one unpaired electron and 57% of the atoms' spin on one Dy, it has 4 B at 2.36 to 3.33 Å, 7 O at 2.42 to 2.93 Å and 1 Mg at 3.17 Å, where Ba had 9 O at 2.74 to 2.98 Å and 4 B at 3.08 to 3.14 Å (of which 3 O are now 3.85 to 4.16 Å away), and lies 0.5 Å off the site.", "In the study in r²SCAN, the last electron at a charge of −2 is bound hardly more deeply, if at all, than one that traps itself in the perfect crystal, which gains 0.84 eV with its self-interaction avoided. So it may belong or pass to the host, and that charge may not be stable. HSE06 often makes so wide a gap too narrow, by a few tenths of an eV or, in the widest, by over 2 eV, so levels may lie further from one edge or both than is given, and one just inside the true gap may be missed."]}, "run_times": {"this_property": ["Our DFT code, r²SCAN single point (11 atoms, 108 k-points): 3 s on 4 vCPUs (AMD EPYC 9R45).", "Our DFT code, HSE06 single point with band energies (11 atoms, 50 k-points, bands at 1 k-point): 16 s on 16 vCPUs (AMD EPYC).", "Our DFT code, r²SCAN single point with band energies (11 atoms, 196 k-points, bands at 4 k-points): 7 s on 4 vCPUs (AMD EPYC).", "Our DFT code, r²SCAN DFPT Γ-point phonons, permittivity and Born charges with their ground state (11 atoms, 108 k-points, further k-points of its own for the field's response): 48 s on 4 vCPUs (Intel Xeon 6975P-C).", "pydefect, finite-size charge corrections, 27 runs: 2 to 3 s each on 4 vCPUs (AMD EPYC), summing to 63 s.", "Its runs, timed or not, include those on the perfect crystal, and the semilocal search for the defect's structures."]}}